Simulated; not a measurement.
{"material": "amorphous SiO₂/largely crystalline HfO₂ with an oxide layer of 50% La and 50% Zr, at 3.6×10¹⁴ cations/cm²", "family": "thinner and thicker dipole layers between amorphous silica and largely crystalline hafnia", "design": {"dopant": "La", "codopant": "Zr", "share": 50, "cations": 4}, "added_cations_1e14_per_cm2": {"La": 1.81, "Zr": 1.81}, "method": "Learned potentials made this structure. NEP89 quenched the two films, and PET-MAD relaxed them, and then, with every mass set to 25 u, melted the middle of the stack at 5000 K, held it at 3200 K for 4.5 ps, cooled it to 1400 K in 9 ps and then to 100 K, and relaxed it. r²SCAN at 500 eV (PAW, Γ point, dipole correction) then relaxed it for up to 12 steps, towards 0.12 eV/Å. Atoms tagged 0 stayed where the potentials put them, and those tagged 2 moved as one body. The undoped stacks' and crystalline oxides' values were calculated beforehand in the DFT code, with the same PAW files. A threshold shift is the vacuum step of a blank, which is the same stack with a layer of HfO₂, less this stack's. The blank's layer has as many cations as this one. What HSE06 adds to the blank is taken from a blank with eight. No cell was tested for whether bonds still join the silica to the hafnia.", "check_against_measurements": "At this dose the method failed its check. With La, Al and Y, mean shifts from the blank were 0.165 V off, where predicting no shift gives 0.166, though the three came out in the measured order. From the stack with no layer, which wasn't the check's zero, they were 0.05 V off. The measured values were interpolated or scaled from other doses, and the other elements and quantities are unchecked at this one. Measured with La alone, in other stacks: −55 mV for each 10¹⁴/cm² (Suarez-Segovia et al., IEEE Electron Device Letters), and −0.35 V from a cap of unknown dose (Sato et al., VLSI Symposium 2008). No measured shift was compared for Zr.", "limits": "There is no silicon channel, gate metal or fixed charge, and the layer was put at the interface by hand. The potentials have no explicit long-range electrostatics. PET-MAD's energies favour large dipoles more than r²SCAN's do, so it probably exaggerates differences between layers. The slab's free faces can set its gap. The melt's height is fixed by an assumed volume for each oxide, which the added thickness mostly repeats.", "note": "This is one small glass. Its step scatters from glass to glass by 0.6 to 1.2 V, depending on the layer, so only the mean of many is a prediction. A state's shares are as the DFT code divides it among the atoms, and another division would give other shares.", "zero_of_the_shifts": "The blank only adds HfO₂ to HfO₂, which should shift nothing, yet its vacuum step lies 0.21 ± 0.05 V from that of the stack with no layer, for an unknown cause. So the zero of these shifts is unsure by about that much, and those from the blank were mostly more negative than the measured ones.", "threshold_shift_of_all_cells_V": {"mean": -0.257, "standard_error": 0.071, "cells": 127, "mean_from_the_stack_with_no_layer": -0.046}, "r2SCAN": {"vacuum_step_hafnia_less_silica_eV": -1.878, "slab_gap_eV": 3.967, "highest_filled_state_shares": {"Si": 0.02, "O": 0.95, "Hf": 0.01, "Zr": 0.01, "La": 0.01}, "lowest_empty_state_shares": {"Si": 0.0, "O": 0.4, "Hf": 0.59, "Zr": 0.0, "La": 0.0}, "threshold_shift_V": -0.057, "largest_force_left_eV_per_angstrom": 0.185, "dopants": {"La": {"effective_coordination_number": 4.59, "oxygen_bond_angstrom": 2.413, "share_of_its_oxygens_on_Si": 0.58, "share_of_its_oxygens_on_Hf": 0.67}, "Zr": {"effective_coordination_number": 4.53, "oxygen_bond_angstrom": 2.038, "share_of_its_oxygens_on_Si": 0.5, "share_of_its_oxygens_on_Hf": 0.6}}, "Si_O_Si_bridges": 42, "oxygens_on_one_Si": 12, "O_O_bonds": 0}, "structure_from_the_learned_potentials": {"cell_angstrom": [10.5, 10.5, 28.0], "elements": "Si O O O O Si Si O O O Si O Si O O Si Si O Si Si O O O O O O O Si O O Si O O O O O O O Si O Si Si O O Si O Si O O O O Si O O O O Si O O O Si O O Si O O Si O O Si Si Si O Hf Hf O O O O O O O O Hf O Hf O O O O O Hf O Hf O Hf O O O O O Hf Hf O O Hf Hf O O O O O Hf Hf O O O O Hf Hf O O O O Hf Hf O O O O Hf Hf O O Hf Hf O Hf Hf O O O Hf O Zr O La O O O O O La O Zr", "tags": "00000101101101110010101010110010110000110110010101101101111000011010010022122212111111222121212112212111221211122211112212211211122222211221221111111111111", "positions_angstrom": [[2.89, 8.423, 5.871], [7.888, 6.806, 6.219], [8.286, 2.009, 7.197], [9.665, 8.575, 5.723], [4.387, 8.602, 5.295], [7.672, 3.496, 11.085], [6.776, 9.222, 8.752], [4.067, 3.22, 9.977], [2.653, 5.115, 13.569], [8.072, 8.752, 7.888], [1.164, 0.528, 12.668], [0.39, 5.43, 12.465], [1.938, 3.24, 6.938], [6.558, 10.115, 10.029], [7.649, 6.619, 13.413], [7.939, 6.324, 9.652], [1.843, 8.073, 8.412], [3.144, 2.26, 6.458], [8.345, 7.657, 12.287], [1.388, 6.0, 6.412], [6.46, 2.49, 10.636], [4.971, 0.527, 5.705], [2.267, 10.02, 11.996], [1.742, 9.541, 5.513], [8.784, 7.063, 10.844], [8.966, 5.626, 8.407], [7.445, 4.982, 10.473], [7.255, 7.251, 14.854], [0.643, 9.047, 7.87], [0.4, 2.81, 6.633], [10.432, 1.856, 10.258], [2.182, 4.626, 6.175], [4.504, 8.804, 11.286], [7.249, 6.257, 16.18], [7.006, 9.18, 5.46], [5.868, 2.868, 6.15], [1.496, 6.551, 7.944], [10.315, 5.756, 6.115], [2.869, 8.643, 11.389], [6.766, 7.468, 9.33], [8.16, 8.385, 6.294], [4.911, 1.296, 13.413], [5.792, 7.959, 14.998], [10.125, 0.452, 6.243], [8.85, 5.644, 6.784], [1.284, 2.709, 10.645], [0.329, 9.528, 6.333], [2.207, 8.366, 9.927], [4.987, 1.571, 8.209], [9.161, 2.854, 10.643], [2.442, 7.329, 12.225], [9.874, 1.693, 7.215], [10.497, 0.744, 11.45], [6.161, 1.667, 14.493], [2.157, 7.042, 5.435], [7.108, 8.755, 12.154], [5.912, 9.607, 11.478], [2.459, 5.038, 10.857], [0.478, 10.367, 13.966], [5.635, 9.435, 7.625], [4.702, 1.822, 6.616], [6.578, 3.609, 8.511], [3.113, 8.473, 7.488], [1.939, 5.778, 12.253], [4.253, 2.745, 13.206], [1.97, 3.516, 8.522], [2.49, 3.65, 10.036], [10.328, 1.296, 8.699], [8.047, 4.34, 6.319], [5.472, 2.697, 9.347], [7.188, 3.207, 7.041], [5.518, 9.542, 6.012], [3.534, 2.007, 20.877], [0.034, 0.537, 22.27], [1.812, 7.319, 17.186], [7.03, 2.007, 20.882], [5.279, 4.494, 22.647], [5.285, 6.936, 22.698], [5.282, 10.467, 18.715], [5.286, 9.744, 22.643], [1.549, 1.994, 13.212], [1.583, 7.688, 15.237], [8.852, 8.681, 19.028], [3.332, 10.07, 18.588], [7.407, 0.673, 16.88], [10.471, 4.855, 18.541], [0.031, 4.535, 20.69], [0.028, 7.258, 20.885], [0.039, 9.786, 20.686], [10.404, 8.796, 16.956], [1.786, 9.741, 22.641], [5.208, 7.063, 16.81], [3.531, 4.536, 20.691], [3.543, 4.629, 18.396], [0.032, 2.01, 20.884], [6.944, 4.467, 18.547], [1.743, 8.633, 18.904], [3.532, 7.256, 20.887], [8.78, 4.494, 22.646], [8.533, 5.854, 18.633], [7.036, 7.254, 20.879], [1.742, 2.084, 17.424], [8.72, 7.441, 17.381], [1.861, 5.827, 18.672], [1.786, 1.683, 22.693], [3.535, 0.537, 22.268], [7.102, 3.375, 14.714], [8.778, 6.939, 22.705], [5.62, 0.513, 12.188], [8.976, 2.78, 15.093], [8.752, 3.357, 18.98], [3.538, 9.781, 20.686], [7.032, 5.788, 22.274], [8.78, 3.124, 21.172], [5.4, 5.852, 18.4], [3.834, 8.514, 17.285], [5.526, 4.669, 14.906], [3.258, 0.762, 16.985], [7.031, 0.539, 22.273], [8.782, 8.374, 21.17], [6.705, 8.398, 17.629], [1.78, 4.491, 22.646], [8.786, 9.747, 22.638], [0.107, 0.953, 16.942], [8.895, 2.148, 17.182], [1.781, 8.372, 21.17], [10.459, 6.316, 17.1], [1.681, 0.734, 18.988], [1.928, 3.343, 19.028], [5.28, 1.688, 22.7], [5.281, 3.127, 21.172], [5.285, 8.372, 21.171], [1.776, 6.933, 22.699], [7.032, 9.784, 20.689], [0.027, 5.787, 22.275], [7.239, 10.126, 18.601], [0.12, 3.473, 17.14], [1.783, 3.125, 21.17], [3.529, 5.786, 22.277], [7.213, 3.461, 16.826], [8.78, 1.687, 22.699], [7.033, 4.532, 20.691], [0.025, 10.085, 18.548], [8.922, 0.774, 18.88], [3.736, 3.999, 14.696], [5.219, 3.413, 19.048], [10.317, 3.41, 13.217], [8.475, 8.224, 15.373], [4.041, 0.253, 14.238], [3.459, 6.018, 16.68], [7.776, 3.56, 12.716], [3.133, 3.462, 16.641], [5.313, 10.346, 15.982], [9.671, 8.195, 12.975], [10.488, 8.674, 14.742]]}, "structure_after_r2SCAN": {"cell_angstrom": [10.5, 10.5, 28.0], "elements": "Si O O O O Si Si O O O Si O Si O O Si Si O Si Si O O O O O O O Si O O Si O O O O O O O Si O Si Si O O Si O Si O O O O Si O O O O Si O O O Si O O Si O O Si O O Si Si Si O Hf Hf O O O O O O O O Hf O Hf O O O O O Hf O Hf O Hf O O O O O Hf Hf O O Hf Hf O O O O O Hf Hf O O O O Hf Hf O O O O Hf Hf O O O O Hf Hf O O Hf Hf O Hf Hf O O O Hf O Zr O La O O O O O La O Zr", "tags": "00000101101101110010101010110010110000110110010101101101111000011010010022122212111111222121212112212111221211122211112212211211122222211221221111111111111", "positions_angstrom": [[2.89, 8.423, 5.871], [7.888, 6.806, 6.219], [8.286, 2.009, 7.197], [9.665, 8.575, 5.723], [4.387, 8.602, 5.295], [7.696, 3.484, 11.063], [6.776, 9.222, 8.752], [4.084, 3.242, 9.969], [2.584, 4.859, 13.466], [8.072, 8.752, 7.888], [1.239, 0.434, 12.719], [0.338, 5.371, 12.436], [1.938, 3.24, 6.938], [6.588, 10.105, 10.019], [7.779, 6.369, 12.947], [7.964, 6.337, 9.616], [1.843, 8.073, 8.412], [3.144, 2.26, 6.458], [8.41, 7.652, 12.13], [1.388, 6.0, 6.412], [6.482, 2.48, 10.615], [4.971, 0.527, 5.705], [2.298, 10.012, 11.872], [1.742, 9.541, 5.513], [8.898, 7.187, 10.658], [8.966, 5.626, 8.407], [7.525, 4.992, 10.481], [7.374, 6.549, 14.478], [0.643, 9.047, 7.87], [0.4, 2.81, 6.633], [10.464, 1.832, 10.28], [2.182, 4.626, 6.175], [4.508, 8.688, 11.238], [7.603, 5.18, 15.39], [7.006, 9.18, 5.46], [5.868, 2.868, 6.15], [1.496, 6.551, 7.944], [10.315, 5.756, 6.115], [2.869, 8.574, 11.377], [6.749, 7.456, 9.321], [8.16, 8.385, 6.294], [4.887, 1.053, 13.337], [5.842, 7.065, 14.726], [10.125, 0.452, 6.243], [8.85, 5.644, 6.784], [1.342, 2.656, 10.667], [0.329, 9.528, 6.333], [2.193, 8.294, 9.932], [4.987, 1.571, 8.209], [9.196, 2.841, 10.639], [2.439, 7.263, 12.243], [9.874, 1.693, 7.215], [10.528, 0.787, 11.553], [6.064, 1.291, 14.458], [2.157, 7.042, 5.435], [7.096, 8.668, 12.118], [5.914, 9.497, 11.405], [2.421, 5.047, 10.808], [0.727, 10.09, 13.97], [5.635, 9.435, 7.625], [4.702, 1.822, 6.616], [6.578, 3.609, 8.511], [3.113, 8.473, 7.488], [1.896, 5.709, 12.238], [4.27, 2.501, 13.052], [1.97, 3.516, 8.522], [2.501, 3.645, 10.028], [10.328, 1.296, 8.699], [8.047, 4.34, 6.319], [5.478, 2.696, 9.344], [7.188, 3.207, 7.041], [5.518, 9.542, 6.012], [3.433, 0.88, 20.573], [-0.068, -0.591, 21.966], [1.652, 6.331, 16.854], [6.928, 0.879, 20.577], [5.178, 3.367, 22.342], [5.183, 5.808, 22.393], [5.19, 9.285, 18.379], [5.184, 8.616, 22.339], [1.584, 1.899, 13.383], [1.432, 7.198, 15.029], [8.738, 7.559, 18.749], [3.24, 8.934, 18.25], [7.259, -0.402, 16.548], [10.38, 3.751, 18.23], [-0.071, 3.407, 20.386], [-0.073, 6.131, 20.58], [-0.062, 8.658, 20.381], [10.334, 7.679, 16.853], [1.685, 8.613, 22.337], [5.051, 5.948, 16.318], [3.43, 3.408, 20.387], [3.384, 3.545, 18.104], [-0.07, 0.882, 20.579], [6.797, 3.458, 18.334], [1.687, 7.519, 18.636], [3.431, 6.128, 20.583], [8.678, 3.367, 22.341], [8.46, 4.762, 18.261], [6.935, 6.126, 20.574], [1.625, 0.969, 17.048], [8.712, 6.356, 17.022], [1.728, 4.742, 18.394], [1.685, 0.555, 22.389], [3.433, -0.591, 21.964], [7.058, 3.021, 14.649], [8.677, 5.811, 22.4], [5.622, 0.403, 12.076], [8.832, 2.137, 14.879], [8.644, 2.26, 18.693], [3.437, 8.653, 20.382], [6.931, 4.661, 21.97], [8.679, 1.997, 20.868], [5.258, 4.778, 17.953], [3.728, 7.423, 16.91], [5.248, 4.175, 15.054], [3.159, -0.341, 16.677], [6.93, -0.589, 21.968], [8.68, 7.247, 20.865], [6.668, 7.14, 17.289], [1.678, 3.363, 22.341], [8.685, 8.62, 22.333], [-0.074, -0.247, 16.514], [8.705, 1.133, 16.847], [1.68, 7.244, 20.865], [10.417, 5.161, 16.684], [1.562, -0.363, 18.62], [1.837, 2.206, 18.711], [5.178, 0.56, 22.396], [5.18, 1.999, 20.868], [5.184, 7.245, 20.866], [1.674, 5.806, 22.395], [6.931, 8.657, 20.384], [-0.074, 4.659, 21.971], [7.12, 8.933, 18.227], [0.007, 2.308, 16.888], [1.681, 1.997, 20.866], [3.428, 4.659, 21.973], [7.094, 2.501, 16.648], [8.679, 0.56, 22.395], [6.932, 3.404, 20.386], [-0.12, 9.036, 18.329], [8.758, -0.321, 18.543], [3.413, 3.479, 14.557], [5.093, 2.353, 18.768], [10.268, 3.332, 13.217], [8.479, 7.507, 15.216], [3.945, -0.054, 14.0], [3.17, 4.991, 16.289], [7.754, 3.454, 12.7], [2.962, 2.437, 16.369], [5.167, 9.482, 15.548], [9.623, 8.276, 12.94], [10.465, 8.458, 14.767]]}, "run_times": ["melt and quench of 2 cells with the learned potential PET-MAD, 64 runs (155 atoms): 3,767 to 5,596 s each on 4 vCPUs (AMD EPYC, Intel Xeon).", "r²SCAN relaxation, 128 runs (155 atoms): 109 to 782 s each on 16 vCPUs (AMD EPYC, Intel Xeon).", "HSE06 single point, 3 runs (155 atoms): 532 to 714 s each on 16 vCPUs (AMD EPYC, Intel Xeon)."]}